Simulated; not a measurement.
{"formula": "AgHg2InTe4", "space_group": "I-42m", "property": "refractive index and optical absorption", "method": {"name": "r²SCAN+rVV10 by independent particles, moved to HSE06's gap, without excitons, local fields, phonons or spin–orbit coupling", "program": "dft"}, "notes": ["The remaining notes are on the crystal's structure and ground state.", "r²SCAN+rVV10 puts Cu's and Ag's filled d levels too high, so such a compound's gap is typically 0.6 to 1.1 eV too narrow, and can close."], "caution": "Some of these results are doubtful; see the notes after them.", "structure": {"cell": {"a": 6.501, "c": 12.904}, "sites": [["Ag", "2a", 0, 0, 0], ["Hg", "4d", 0, 0.5, 0.25], ["In", "2b", 0, 0, 0.5], ["Te", "8i", 0.2475, 0.2475, 0.1223]], "relaxed_in": "r²SCAN+rVV10", "starting_structure": "a calculated one, made by putting other elements into a structure from the Materials Project or the Crystallography Open Database and relaxing it with the learned potential PET-OMat"}, "values": {"refractive_index_at_589_nm": null, "onset_of_direct_absorption_at_1_per_μm_eV": null}, "ground_state": {"method": "r²SCAN+rVV10", "program": "dft", "energy_above_hull_meV_per_atom": 1, "magnetic_order": "none"}, "notes_on_the_results": {"notes": ["The unshifted direct gap is under 0.15 eV. The dipoles grow as one over that gap, and a shift doesn't shrink them, so the absorption near the edge can be far too high. So none of the figures in these notes is given as a value.", "Optical spectrum by independent particles, in the DFT code with r²SCAN+rVV10, without excitons, local fields, phonons or spin–orbit coupling. Every transition is moved up by 0.42 eV, which makes the least direct gap 0.48 eV, as in HSE06. That is also its band gap.", "The transition across r²SCAN+rVV10's least direct gap, at Γ, is allowed: its Kane energy 2|p|²/m is 3.3 eV, as a mean over polarisations (0.00 across c and 9.9 along c). Another strong one lies only 0.04 eV higher, and isn't counted.", "Averaged over polarisations, absorption reaches 1 per μm (10⁴ cm⁻¹) at 0.53 eV, which is 0.05 eV above the band gap of 0.48 eV, and 10 per μm at 1.82 eV. At 589 nm (2.10 eV) it is 17 per μm.", "The polarisations' onsets lie close together: their spread, from where one reaches 1 per μm to where all do, is 0.05 eV.", "Up to 7 eV, the mean ε₂ has peaks of 11 at 2.4 eV, 10 at 5.1 eV and 8.6 at 6.1 eV.", "With the ions held, the mean permittivity is 11.38 in the static limit, for a long-wave index of 3.37 and a birefringence of 0.032. At 589 nm the mean refractive index is 3.83 (3.85 across c and 3.80 along c), with a birefringence of 0.051. That photon's energy lies above the direct gap, so the index there is the real part of a complex one, and can change fast with the wavelength. The mean index doesn't rise from 656 nm to 486, where it is 3.65 and 3.15, so it has no Abbe number.", "Sunlight (AM1.5G) offers 66.8 mA/cm² above the band gap of 0.48 eV, of which a film 500 nm thick on a mirror, with no reflection at its front, absorbs 64.6. With only the radiative loss of a perfect absorber with that gap, the film's efficiency would be 13.1%.", "The shift exceeds the gap that it corrects, so the strength of the absorption near the edge is uncertain."], "on_the_method": {"known_error": "Our tests don't cover a spectrum that fails its checks."}}, "run_times": {"this_property": ["HSE06 single point, 2 runs (8 atoms, 75 k-points): 34 to 97 s each on 16 vCPUs.", "HSE06 single point with band energies (8 atoms, 75 k-points, bands at 3 k-points): 61 s on 16 vCPUs (AMD EPYC).", "r²SCAN+rVV10 single point with independent-particle optics, 2 runs (8 atoms, 245 k-points): 52 s (1 k-point for the optics, 12 empty bands) and 9.3 min (48 empty bands) on 4 vCPUs (Intel Xeon).", "Together these used 92 vCPU-minutes."]}}